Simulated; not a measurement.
{"film": "amorphous In–Ga–Zn oxide (In:Ga:Zn = 5:1:3)", "defect": "one added H", "method": "Plane-wave PAW DFT in VASP 6.6.1, with the potentials In_d, Ga_d_GW, Zn, O and H, at 450 eV, in a periodic amorphous cell of about 72 metal atoms, made self-consistent at the one k-point (¼, ¼, ¼). Each run begins with a rough one in PBEsol, which in a charged cell gives a BRMIX warning, as it starts from neutral atoms. Every run is a single point at a structure that r²SCAN relaxed in our DFT code, in a cell that a learned potential had quenched. A defect's structure is a minimum from a search about one site. It needn't be the lowest there, nor its charge the stable one. The cell has one defect for about 100 O, and a uniform background cancels any charge. Its O are matched to the perfect film's by the least movement, which also names any vacant site, and a distance from the defect is from the nearest of that site and its H. r²SCAN and LAK are meta-GGAs, and HSE06 is a screened hybrid. A quadrupole coupling, as NMR sees it, is C_Q = eQV_zz/h, where V_zz is the largest principal value in size of the electric field gradient at the nucleus, with the atoms at rest and no spin. η is that tensor's asymmetry, from 0 to 1, and near 1 the sign of C_Q means little. Q is 2.85783 for ²H, −25.58 for ¹⁷O, 772 for ¹¹⁵In, 107 for ⁷¹Ga and 122 for ⁶⁷Zn, in mb (Pyykkö, Mol. Phys. 116, 1328, 2018), the last good to 8%. The cores are frozen, so their polarisation is left out. The atoms described are any H, any hydroxyl's O, the nearest metal to any H on metal and, where electrons are trapped, the nearby metal or pair of metals whose spheres gain most s electrons in r²SCAN. Beside an H, those must also match the metals that hold the electrons in our DFT code. If that leaves no O or no metal, the most changed one is added, which is that within 4 Å whose 1s level the defect moves most, up or down. In, Ga and Zn count as bonded to O within 2.65, 2.35 and 2.5 Å, and to H within 2.45, 2.2 and 2.25, and H to O within 1.3.", "film's_making": "The film is modelled by 6 cubic, periodic and stoichiometric cells of 168 atoms, with no surface and no hydrogen of their own. A learned potential cooled each from a melt, at 10 K/ps from 1,900 to 700 K, at no pressure. 2 more of this film's cells were dropped for beginning to crystallise. r²SCAN relaxed the cells to zero pressure, though a cube keeps a shear stress of about 1 GPa, and aged them: it put a vacancy (neutral, and +2) or a proton at each O, or a hydride beside each metal atom, relaxed, undid that and relaxed again, and kept any form that was over 0.04 eV lower with no O–O or metal–metal bond. A wider search can still find lower ones. A sputtered or ALD film isn't made so, and its structure may differ.", "known_errors": "Against PySCF's r²SCAN with all electrons in 11 small molecules, the gradients at In, Ga and Zn were on average 10 to 12% too small with the usual potentials, and 2 to 4% with semicore ones, which free the next s and p shells. With either they were about 4% too small at O, and 3% too large at H. In four cells of amorphous InGaZnO₄, semicore potentials raised In's by 10%, Ga's by 9% and Zn's by 4%. No value here is corrected for that. In five defects' cells with the usual potentials, a cutoff of 600 eV or four k-points moved an element's in r²SCAN by under 1% on average. No larger cell was tried, and no second code has repeated a film.", "lab_check": "Against seven measured couplings of Zn, Ga and O in crystalline oxides and hydroxides, r²SCAN's median miss was 20%, which misses our bar of 15%, LAK's 20% and HSE06's 18%. r²SCAN's were 20 to 26% too small at three Ga, 43% at the one Zn, and up to 17% too large at three O. With semicore potentials, which we tried afterwards, its median miss was 18%. We found none at In or H, or in a film.", "series": "Quadrupole couplings: added H atoms in amorphous In–Ga–Zn oxide (In:Ga:Zn = 5:1:3)", "cell": {"name": "cell 1, site 163", "atoms_with_no_defect": "In40 Ga8 Zn24 O96", "side_Å": 12.89, "film's_density_g/cm³": 6.31}, "charge": "−1", "hydrogen_is": "H on metal", "atoms_within_4_Å_of_the_defect_or_described_below,_by_their_numbers_in_this_cell,_xyz_in_Å": "H 168: 0.00 0.00 0.00; In 4: 1.27 -1.34 -0.34; In 1: -0.25 1.13 -1.70; Ga 43: 1.31 1.40 1.12; O 121: 0.31 0.45 2.37; O 130: -2.05 -0.10 -1.35; O 150: 2.45 0.43 0.11; O 96: 0.18 2.49 0.10; O 143: 0.61 -0.78 -2.32; O 146: -0.64 -2.65 -0.54; Zn 61: -1.23 -1.64 -2.21; Zn 57: -1.72 0.44 2.49; O 163: -2.26 -1.29 1.69; O 166: 1.33 -2.33 1.63; O 136: -2.66 1.53 1.08; In 20: -1.02 -2.91 1.54; In 3: -3.46 -0.37 0.25; In 9: -1.45 3.27 1.20; In 14: 1.19 -1.16 3.43; O 86: 0.92 2.73 -2.57; O 72: 3.02 -2.49 -0.64", "about_this_form": ["This form came from a search for H on metal, which usually isn't the lowest at this charge: in r²SCAN a hydroxyl beside a metal–metal bond is often lower."], "nuclei": [{"nucleus": "²H of atom 168", "is": "an H on metal", "neighbours_(and_how_many_O_each_metal_has)": "In at 1.88 Å (5 O), In at 2.06 Å (6 O); nearest O at 2.44 and 2.46 Å", "C_Q_MHz": {"r²SCAN": 0.03, "LAK": 0.031, "HSE06": 0.031}, "η": {"r²SCAN": 0.52, "LAK": 0.54, "HSE06": 0.5}}, {"nucleus": "¹⁷O of atom 143", "is": "the most changed O within 4 Å", "neighbours_(and_how_many_O_each_metal_has)": "Zn at 1.92 Å (5 O), Zn at 2.04 Å (4 O), In at 2.17 Å (5 O), In at 2.18 Å (6 O)", "from_the_defect_Å": 2.52, "in_the_perfect_film": "Zn at 1.98 Å (5 O), Zn at 2.06 Å (4 O), In at 2.13 Å (5 O), In at 2.17 Å (6 O)", "moved_from_there_Å": 0.15, "in_the_perfect_film_in_r²SCAN": {"C_Q_MHz": 2.1, "η": 0.39}, "C_Q_MHz": {"r²SCAN": 0.83, "LAK": -0.74, "HSE06": 0.91}, "η": {"r²SCAN": 0.93, "LAK": 0.97, "HSE06": 0.9}}, {"nucleus": "¹¹⁵In of atom 4", "is": "the nearest metal to an H on metal", "neighbours": "O at 2.11, 2.17, 2.17, 2.20 and 2.32 Å; H at 1.88 Å; nearest metal Ga at 3.11 Å", "from_the_defect_Å": 1.88, "in_the_perfect_film": "O at 2.16, 2.17, 2.17, 2.18, 2.26 and 2.37 Å; nearest metal Ga at 3.04 Å", "moved_from_there_Å": 0.15, "in_the_perfect_film_in_r²SCAN": {"C_Q_MHz": -149, "η": 0.69}, "C_Q_MHz": {"r²SCAN": -187, "LAK": -189, "HSE06": -197}, "η": {"r²SCAN": 0.42, "LAK": 0.43, "HSE06": 0.41}}], "other_atoms_within_4_Å": {"columns": "the atom (and its neighbours), its distance from the defect in Å, C_Q in MHz in the perfect film in r²SCAN, the same here in r²SCAN, LAK and HSE06, and η here in r²SCAN", "rows": ["In 1 (6 O and 1 H, was 5 O) 2.06 -186 -162 -160 -171 0.86", "Ga 43 (4 O) 2.22 -12.9 -13.3 -13.2 -13.9 0.53", "O 121 (InGaZn2, was In2GaZn) 2.44 -1.11 2.94 2.84 3.03 0.67", "O 130 (In3Zn) 2.46 2.97 3.26 3.19 3.31 0.38", "O 150 (InGaZn) 2.48 4.11 4.28 3.91 4.54 0.61", "O 96 (In3Ga) 2.50 2.57 2.33 2.22 2.43 0.46", "O 146 (In2GaZn) 2.78 2.77 2.34 2.12 2.53 0.10", "Zn 61 (4 O) 3.02 -28.4 -22.0 -22.3 -22.8 0.56", "Zn 57 (5 O) 3.06 17.6 12.5 12.8 12.8 0.42", "O 163 (In2Zn) 3.10 4.25 4.51 4.16 4.73 0.69", "O 166 (In4, was In3) 3.14 2.27 2.61 2.42 2.79 0.10", "O 136 (In2Zn2) 3.25 -4.07 -3.84 -3.64 -4.07 0.60", "In 20 (6 O, was 5 O) 3.45 310 356 355 373 0.27", "In 3 (6 O) 3.49 114 -126 -125 -134 0.85", "In 9 (5 O) 3.78 221 230 225 242 0.55", "In 14 (6 O, was 5 O) 3.82 180 -172 -172 -181 0.62", "O 86 (In3Zn) 3.86 -2.19 -2.69 -2.56 -2.74 0.41", "O 72 (In2Ga, was In2GaZn) 3.97 -2.44 4.28 4.00 4.47 0.47"]}, "run_times": ["r²SCAN ground state, with core levels and field gradients, in VASP, 2 runs (168 to 169 atoms): 608 to 720 s each on 16 vCPUs (AMD EPYC, Intel Xeon).", "LAK ground state, with core levels and field gradients, in VASP (169 atoms): 653 s on 16 vCPUs (Intel Xeon).", "HSE06 ground state, with core levels and field gradients, in VASP (169 atoms): 3,676 s on 16 vCPUs (AMD EPYC)."]}